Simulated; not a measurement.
{"formula": "MgIn2N2", "space_group": "R-3m", "property": "infrared spectrum", "method": {"name": "r²SCAN, from the harmonic vibrations at Γ and the Born charges", "program": "dft", "known_error": "In our tests of r²SCAN on 200 measured infrared and Raman lines of 41 crystals, half of the frequencies were within 1.6% and nine in ten within 7%, soft ones worst, but no intensity was compared with a measurement."}, "notes": ["By symmetry, the optical modes are 2A1g + 2Eg, seen in Raman spectra alone; and 2A2u + 2Eu, seen in infrared spectra alone.", "Only a few kinds of bond are examined in naming a mode's motion, so it may also stretch others.", "The lines are at their harmonic, transverse frequencies. Stability away from Γ wasn't calculated. Intensities are areas, averaged over directions and for a mole of the formula as it's written. A relative one has the largest as 100, and is null where symmetry forbids the line. Brackets give the direction of the field that is absorbed. Only the main shares of the kinetic energy are given."], "structure": {"cell": {"a": 3.305, "c": 23.084}, "sites": [["Mg", "3a", 0, 0, 0], ["In", "6c", 0, 0, 0.4391], ["N", "6c", 0, 0, 0.2769]], "relaxed_in": "r²SCAN", "starting_structure": "a calculated one from the Alexandria database"}, "values": {"infrared_active_lines": 4, "strongest_line_cm-1": 374, "its_intensity_km_per_mol": 3735, "total_intensity_km_per_mol": 6074, "highest_polar_longitudinal_frequency_cm-1": 547, "lines": [{"frequency_cm-1": 78, "symmetry": "Eg", "relative_intensity": null, "raman_active": true, "kinetic_energy": "In 94%"}, {"frequency_cm-1": 175, "symmetry": "Eu (⊥ c)", "relative_intensity": 4, "raman_active": false, "kinetic_energy": "Mg 90%", "motion": "stretches Mg–N"}, {"frequency_cm-1": 191, "symmetry": "A1g", "relative_intensity": null, "raman_active": true, "kinetic_energy": "In 93%"}, {"frequency_cm-1": 351, "symmetry": "A2u (∥ c)", "relative_intensity": 46, "raman_active": false, "kinetic_energy": "Mg 66%, N 33%", "motion": "stretches Mg–N"}, {"frequency_cm-1": 374, "symmetry": "Eu (⊥ c)", "relative_intensity": 100, "raman_active": false, "kinetic_energy": "N 90%", "motion": "stretches In–N and Mg–N"}, {"frequency_cm-1": 377, "symmetry": "A2u (∥ c)", "relative_intensity": 13, "raman_active": false, "kinetic_energy": "N 57%, Mg 25%, In 18%"}, {"frequency_cm-1": 390, "symmetry": "Eg", "relative_intensity": null, "raman_active": true, "kinetic_energy": "N 94%", "motion": "stretches In–N"}, {"frequency_cm-1": 539, "symmetry": "A1g", "relative_intensity": null, "raman_active": true, "kinetic_energy": "N 93%", "motion": "stretches In–N and Mg–N"}]}, "ground_state": {"method": "r²SCAN", "program": "dft", "energy_above_hull_meV_per_atom": 12, "magnetic_order": "none"}, "notes_on_the_results": {"notes": ["The Born charges, as means over directions and each element's atoms, are 2.68 for Mg, 2.10 for In and −3.44 for N. A line's dipole needn't follow from the mean Born charges, since their principal values run from 2.22 to 3.59 for Mg and from 1.62 to 2.33 for In.", "The remaining notes are on the crystal's structure and ground state.", "At its size, the gap in r²SCAN is typically 20 to 40% too narrow, by our tests, and can be under half the real one."]}, "run_times": {"this_property": ["r²SCAN DFPT Γ-point phonons, permittivity and Born charges with their ground state (5 atoms, 675 k-points, further k-points of its own for the field's response): 28 s on 16 vCPUs (AMD EPYC)."]}}